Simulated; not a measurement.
{"formula": "GaS", "space_group": "P6_3/mmc", "property": "self-trapping of a carrier as a small polaron", "of": {"carrier": "electron"}, "method": {"name": "r²SCAN+rVV10 supercell at one k-point, searched from several distortions in PBEsol, with the carrier's self-interaction avoided by taking its energy from an orbital of the distorted, neutral cell and its forces from a run with a twentieth of it", "program": "VASP 6.6.1, with our DFT code for the permittivities", "known_error": "In 34 cases in oxides and halides, of which only three were free holes, it agreed with measurement on whether a carrier traps itself."}, "notes": ["A starting distortion around a single atom was calculated for Ga, and for no other element.", "The remaining notes are on the crystal's structure and ground state.", "The gap in r²SCAN+rVV10 is typically 20 to 30% too narrow, by our tests."], "structure": {"cell": {"a": 3.579, "c": 15.566}, "sites": [["Ga", "4f", "1/3", "2/3", 0.1717], ["S", "4f", "1/3", "2/3", 0.6029]], "relaxed_in": "r²SCAN+rVV10", "starting_structure": "a measured one from the Crystallography Open Database"}, "values": {"trapping_energy_eV": 0.0}, "ground_state": {"method": "r²SCAN+rVV10", "program": "our DFT code", "energy_above_hull_meV_per_atom": 0, "magnetic_order": "none"}, "notes_on_the_results": {"notes": ["The supercell has 56 atoms, and its images lie 9.5 Å apart. In that cell, at one mean-value k-point, away from Γ, VASP relaxed two starting distortions with PBEsol, in which none bound the electron, and then the likeliest of them with r²SCAN+rVV10. In r²SCAN+rVV10, at that k-point, the undistorted cell's lowest empty orbital is 61% on Ga and 39% on S, counting only what lies within spheres about the atoms, which would miss much of it if it is s-like.", "No self-trapped electron was found. From the likeliest starting structure it spread too far to count as localised in both functionals, even when the forces that it exerts on the atoms were artificially increased. So the trapping energy is given as 0. A large polaron, wider than the cell, isn't ruled out."]}, "run_times": {"this_property": ["Our DFT code, r²SCAN single point, 2 runs (8 atoms): 5 s (98 k-points) and 7 s (363 k-points) on 4 vCPUs (AMD EPYC).", "Our DFT code, r²SCAN single point with band energies, 2 runs (8 atoms, 98 k-points): 6 s (bands at 8 k-points) and 8 s (bands at 53 k-points) on 4 vCPUs (AMD EPYC).", "Our DFT code, r²SCAN DFPT Γ-point phonons, permittivity and Born charges with their ground state (8 atoms, 128 k-points, further k-points of its own for the field's response): 23 s on 16 vCPUs (AMD EPYC)."]}}